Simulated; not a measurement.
{"material": "amorphous SiO₂/largely crystalline HfO₂ with an oxide layer of 75% Sr and 25% Mo", "family": "dipole layers between amorphous silica and largely crystalline hafnia", "design": {"dopant": "Sr", "codopant": "Mo", "share": 25}, "added_cations_1e14_per_cm2": {"Mo": 1.81, "Sr": 5.44}, "method": "Learned potentials made this structure. NEP89 quenched the two films, and PET-MAD relaxed them, and then, with every mass set to 25 u, melted the middle of the stack at 5000 K, held it at 3200 K for 4.5 ps, cooled it to 1400 K in 9 ps and then to 100 K, and relaxed it. r²SCAN at 500 eV (PAW, Γ point, dipole correction) then relaxed it for up to 12 steps, towards 0.12 eV/Å. Atoms tagged 0 stayed where the potentials put them, and those tagged 2 moved as one body. The undoped stacks' and crystalline oxides' values were calculated beforehand in the DFT code, with the same PAW files. A threshold shift is the vacuum step of a blank, which is the same stack with a layer of HfO₂, less this stack's.", "check_against_measurements": "This method missed its check: for six elements, differences between mean shifts were 0.32 V off, where 0.25 was allowed and predicting no change gives 0.44. That supports a large change's direction, and not its size. The other quantities are unchecked. No measured shift was compared for Mo. Measured with Sr alone, in other stacks: the most negative of five caps of unknown dose (Kirsch et al., Applied Physics Letters, 2008), whose shifts were 0.25 to 0.6 V in size (Sivasubramani et al., VLSI Symposium 2007).", "limits": "There is no silicon channel, gate metal or fixed charge, and the layer was put at the interface by hand. The potentials have no explicit long-range electrostatics. PET-MAD's energies favour large dipoles more than r²SCAN's do, so it probably exaggerates differences between layers. The slab's free faces can set its gap. The melt's height is fixed by an assumed volume for each oxide, which the added thickness mostly repeats.", "note": "This is one small glass. Its step scatters from glass to glass by 0.6 to 1.2 V, depending on the layer, so only the mean of many is a prediction. A state's shares are as the DFT code divides it among the atoms, and another division would give other shares.", "zero_of_the_shifts": "The blank only adds HfO₂ to HfO₂, which should shift nothing, yet its vacuum step lies 0.26 ± 0.05 V from that of the stack with no layer, for an unknown cause. So the zero of these shifts is unsure by about that much, and those from the blank were mostly more negative than the measured ones.", "threshold_shift_of_all_cells_V": {"mean": -0.851, "standard_error": 0.081, "cells": 127, "mean_from_the_stack_with_no_layer": -0.588}, "r2SCAN": {"vacuum_step_hafnia_less_silica_eV": -2.183, "slab_gap_eV": 2.409, "highest_filled_state_shares": {"Si": 0.05, "O": 0.94, "Hf": 0.0, "Sr": 0.02, "Mo": 0.0}, "lowest_empty_state_shares": {"Si": 0.0, "O": 0.4, "Hf": 0.03, "Sr": 0.02, "Mo": 0.55}, "threshold_shift_V": 0.27, "largest_force_left_eV_per_angstrom": 0.1, "dopants": {"Mo": {"effective_coordination_number": 3.88, "oxygen_bond_angstrom": 1.775, "share_of_its_oxygens_on_Si": 0.12, "share_of_its_oxygens_on_Hf": 0.38}, "Sr": {"effective_coordination_number": 6.01, "oxygen_bond_angstrom": 2.542, "share_of_its_oxygens_on_Si": 0.53, "share_of_its_oxygens_on_Hf": 0.37}}, "Si_O_Si_bridges": 44, "oxygens_on_one_Si": 9, "O_O_bonds": 0}, "structure_from_the_learned_potentials": {"cell_angstrom": [10.5, 10.5, 30.0], "elements": "Si Si O O O O Si Si O Si Si Si O O Si O O O O O Si Si Si O Si Si O O Si Si O Si O O O O O Si Si O O O O O O O O O O O Si O Si O O O Si O O O Si O O O O O O O O Si Si O O O O O O O O Hf Hf O Hf Hf O O Hf O O Hf Hf O O O Hf O O O O O O O Hf O O Hf Hf Hf Hf O O Hf Hf O O O Hf Hf O O O O O O Hf O O Hf Hf O O O O Hf O O Hf O O O Hf O Hf O Sr Mo Sr O O Mo O O O Sr O Sr Sr O Sr O O O O O", "tags": "01010001011101111101010101100000111011110001101110110101101000011001101012222211222222211221121212121111111222211221222111212212121221111122111111111111111111111111", "positions_angstrom": [[0.085, 1.847, 6.525], [0.881, 7.839, 9.335], [5.733, 1.923, 9.188], [1.781, 3.849, 11.815], [9.48, 2.924, 5.894], [9.494, 8.159, 6.465], [8.336, 3.964, 6.521], [1.775, 0.173, 11.975], [6.788, 7.422, 6.236], [2.88, 2.777, 11.322], [6.768, 1.834, 10.458], [5.461, 8.795, 14.16], [6.843, 3.628, 5.946], [2.702, 7.009, 12.286], [3.78, 8.147, 11.656], [6.591, 7.857, 14.906], [3.926, 2.666, 12.566], [0.22, 10.372, 11.525], [8.656, 5.58, 6.417], [8.573, 9.677, 12.827], [0.212, 9.227, 6.816], [0.163, 4.136, 11.581], [4.4, 2.756, 8.793], [9.99, 3.344, 12.806], [8.275, 7.118, 6.897], [8.839, 6.866, 9.868], [2.986, 9.556, 11.744], [4.267, 8.167, 5.454], [3.259, 9.254, 6.204], [3.869, 7.798, 8.573], [1.657, 8.867, 6.093], [5.261, 3.991, 6.208], [7.948, 7.75, 18.954], [8.15, 5.74, 10.697], [0.892, 8.078, 10.945], [4.216, 2.88, 5.582], [5.071, 8.082, 12.692], [7.377, 0.27, 12.755], [5.475, 3.353, 12.908], [3.625, 3.388, 10.034], [1.594, 2.156, 5.976], [10.28, 0.24, 6.329], [2.362, 7.375, 9.0], [4.437, 7.923, 10.143], [1.759, 0.602, 13.501], [8.092, 7.309, 8.518], [8.28, 1.825, 9.851], [6.206, 10.238, 13.765], [6.363, 2.976, 11.56], [3.715, 9.208, 7.775], [8.791, 2.986, 13.868], [8.884, 8.277, 10.762], [5.203, 6.975, 6.133], [5.2, 4.932, 12.942], [8.313, 3.641, 8.102], [6.683, 0.43, 11.29], [9.795, 9.064, 11.85], [0.012, 2.103, 8.127], [10.337, 6.628, 9.175], [4.516, 6.73, 7.573], [3.172, 1.799, 6.253], [5.078, 5.465, 5.508], [3.427, 1.845, 7.864], [0.208, 5.748, 11.815], [10.156, 3.608, 10.141], [3.462, 0.288, 5.697], [4.916, 3.97, 7.82], [4.244, 9.14, 15.08], [8.085, 1.637, 13.193], [9.313, 2.744, 8.995], [1.01, 7.056, 12.375], [0.502, 9.185, 8.435], [0.458, 2.428, 20.806], [4.334, 4.264, 22.733], [1.857, 2.508, 24.491], [4.666, 6.014, 24.545], [9.916, 2.506, 24.545], [1.857, 6.011, 24.492], [5.744, 2.491, 20.674], [9.13, 5.969, 18.681], [3.223, 9.51, 23.018], [7.106, 9.512, 24.49], [5.811, 7.76, 24.119], [0.56, 4.256, 24.12], [4.334, 0.762, 22.734], [1.806, 7.761, 22.532], [0.559, 7.757, 24.119], [7.694, 6.105, 17.103], [0.649, 2.031, 18.262], [0.562, 0.757, 24.121], [8.474, 9.509, 23.018], [2.745, 6.304, 16.283], [5.516, 8.248, 18.085], [9.586, 0.758, 22.733], [4.388, 2.454, 19.111], [7.056, 7.757, 22.532], [5.607, 0.75, 18.804], [1.857, 9.509, 24.491], [0.508, 9.845, 19.976], [7.108, 6.012, 24.492], [1.791, 0.93, 16.17], [3.023, 0.748, 18.893], [6.744, 4.284, 20.319], [5.601, 6.042, 20.384], [8.209, 2.547, 20.918], [1.648, 7.94, 20.32], [1.69, 4.15, 20.409], [3.222, 6.013, 23.018], [5.809, 0.76, 24.12], [4.665, 9.51, 24.545], [7.104, 2.509, 24.49], [4.295, 9.59, 19.114], [9.269, 9.354, 19.038], [9.917, 6.007, 24.543], [1.806, 4.26, 22.535], [2.888, 8.115, 18.83], [8.473, 2.507, 23.019], [8.473, 6.008, 23.018], [4.663, 2.513, 24.546], [8.214, 9.494, 20.837], [3.064, 2.527, 20.875], [3.91, 2.339, 16.978], [9.584, 4.256, 22.734], [0.012, 4.606, 19.45], [3.223, 2.512, 23.018], [7.056, 0.759, 22.534], [10.428, 7.491, 19.354], [5.808, 4.261, 24.121], [9.545, 2.664, 19.359], [7.053, 4.261, 22.535], [8.184, 5.937, 20.755], [1.806, 0.762, 22.533], [9.584, 7.759, 22.731], [6.708, 7.658, 20.518], [8.67, 9.234, 17.07], [2.464, 6.034, 20.693], [6.935, 0.779, 20.396], [2.706, 3.777, 18.703], [4.335, 7.762, 22.731], [9.916, 9.507, 24.545], [1.722, 0.853, 20.429], [0.894, 8.502, 16.013], [7.129, 7.963, 16.883], [5.651, 9.422, 20.597], [3.9, 0.94, 14.662], [1.106, 6.81, 15.876], [7.087, 3.699, 16.239], [8.544, 0.841, 19.032], [8.157, 4.051, 18.749], [2.064, 2.412, 17.038], [2.946, 9.584, 20.91], [2.236, 1.367, 10.954], [1.712, 3.646, 15.881], [4.049, 6.01, 18.385], [9.201, 2.434, 15.332], [3.07, 4.903, 13.952], [7.206, 6.228, 12.758], [10.408, 6.032, 16.967], [10.268, 0.166, 14.915], [5.539, 4.025, 18.621], [10.49, 8.175, 13.074], [1.08, 6.309, 14.115], [7.87, 4.29, 14.014], [5.632, 2.717, 14.378]]}, "structure_after_r2SCAN": {"cell_angstrom": [10.5, 10.5, 30.0], "elements": "Si Si O O O O Si Si O Si Si Si O O Si O O O O O Si Si Si O Si Si O O Si Si O Si O O O O O Si Si O O O O O O O O O O O Si O Si O O O Si O O O Si O O O O O O O O Si Si O O O O O O O O Hf Hf O Hf Hf O O Hf O O Hf Hf O O O Hf O O O O O O O Hf O O Hf Hf Hf Hf O O Hf Hf O O O Hf Hf O O O O O O Hf O O Hf Hf O O O O Hf O O Hf O O O Hf O Hf O Sr Mo Sr O O Mo O O O Sr O Sr Sr O Sr O O O O O", "tags": "01010001011101111101010101100000111011110001101110110101101000011001101012222211222222211221121212121111111222211221222111212212121221111122111111111111111111111111", "positions_angstrom": [[0.085, 1.847, 6.525], [0.87, 7.814, 9.28], [5.733, 1.923, 9.188], [1.82, 3.862, 11.773], [9.48, 2.924, 5.894], [9.494, 8.159, 6.465], [8.336, 3.964, 6.521], [1.779, 0.158, 11.84], [6.788, 7.422, 6.236], [2.9, 2.777, 11.272], [6.791, 1.818, 10.414], [5.559, 8.787, 14.084], [6.843, 3.628, 5.946], [2.717, 6.995, 12.156], [3.788, 8.144, 11.578], [6.725, 7.805, 14.685], [3.963, 2.664, 12.504], [0.226, 10.335, 11.408], [8.656, 5.58, 6.417], [8.63, 9.641, 12.725], [0.212, 9.227, 6.816], [0.196, 4.117, 11.546], [4.4, 2.756, 8.793], [10.097, 3.282, 12.778], [8.275, 7.118, 6.897], [8.852, 6.756, 9.815], [2.976, 9.54, 11.586], [4.267, 8.167, 5.454], [3.259, 9.254, 6.204], [3.869, 7.798, 8.573], [1.657, 8.867, 6.093], [5.261, 3.991, 6.208], [8.129, 7.822, 18.642], [8.18, 5.568, 10.566], [0.831, 8.05, 10.898], [4.216, 2.88, 5.582], [5.032, 8.119, 12.657], [7.451, 0.241, 12.663], [5.536, 3.334, 12.84], [3.648, 3.43, 10.019], [1.594, 2.156, 5.976], [10.28, 0.24, 6.329], [2.362, 7.375, 9.0], [4.489, 7.9, 10.107], [1.804, 0.556, 13.371], [8.092, 7.309, 8.518], [8.303, 1.796, 9.829], [6.283, 10.226, 13.682], [6.421, 2.966, 11.51], [3.715, 9.208, 7.775], [8.864, 2.95, 13.793], [8.859, 8.101, 10.81], [5.203, 6.975, 6.133], [5.267, 4.913, 12.914], [8.313, 3.641, 8.102], [6.705, 0.407, 11.23], [9.847, 8.987, 11.76], [0.012, 2.103, 8.127], [10.353, 6.584, 9.108], [4.516, 6.73, 7.573], [3.172, 1.799, 6.253], [5.078, 5.465, 5.508], [3.427, 1.845, 7.864], [0.195, 5.73, 11.772], [10.183, 3.591, 10.121], [3.462, 0.288, 5.697], [4.916, 3.97, 7.82], [4.471, 9.144, 15.166], [8.182, 1.591, 13.116], [9.313, 2.744, 8.995], [1.032, 7.026, 12.319], [0.502, 9.185, 8.435], [0.536, 2.533, 20.554], [4.424, 4.347, 22.374], [1.947, 2.592, 24.132], [4.756, 6.097, 24.186], [10.006, 2.59, 24.186], [1.947, 6.094, 24.132], [5.845, 2.553, 20.336], [9.256, 6.022, 18.387], [3.313, 9.594, 22.659], [7.196, 9.596, 24.13], [5.901, 7.843, 23.76], [0.65, 4.339, 23.761], [4.424, 0.845, 22.375], [1.896, 7.845, 22.173], [0.649, 7.841, 23.76], [7.842, 6.162, 16.82], [0.857, 1.972, 18.159], [0.652, 0.84, 23.761], [8.564, 9.593, 22.658], [2.921, 6.305, 16.045], [5.721, 8.224, 17.996], [9.676, 0.842, 22.374], [4.509, 2.519, 18.784], [7.146, 7.84, 22.173], [5.736, 0.814, 18.443], [1.947, 9.592, 24.132], [0.636, 9.899, 19.662], [7.198, 6.096, 24.133], [1.834, 0.966, 15.941], [3.168, 0.824, 18.543], [6.86, 4.355, 19.992], [5.727, 6.102, 20.092], [8.304, 2.62, 20.574], [1.774, 8.028, 19.979], [1.798, 4.227, 20.073], [3.312, 6.096, 22.659], [5.899, 0.843, 23.761], [4.755, 9.593, 24.185], [7.194, 2.592, 24.13], [4.404, 9.663, 18.809], [9.415, 9.422, 18.715], [10.007, 6.091, 24.183], [1.896, 4.344, 22.176], [3.011, 8.191, 18.486], [8.563, 2.59, 22.66], [8.563, 6.091, 22.658], [4.753, 2.597, 24.187], [8.318, 9.566, 20.485], [3.166, 2.594, 20.523], [3.982, 2.426, 16.635], [9.674, 4.339, 22.375], [0.136, 4.649, 19.105], [3.313, 2.596, 22.658], [7.146, 0.843, 22.174], [10.567, 7.552, 19.049], [5.898, 4.345, 23.762], [9.661, 2.727, 19.064], [7.144, 4.345, 22.176], [8.294, 6.01, 20.415], [1.896, 0.846, 22.174], [9.674, 7.842, 22.371], [6.789, 7.759, 20.128], [8.809, 9.29, 16.742], [2.588, 6.107, 20.351], [7.043, 0.841, 20.041], [2.843, 3.857, 18.388], [4.425, 7.845, 22.372], [10.006, 9.591, 24.185], [1.798, 0.967, 20.042], [1.135, 8.569, 15.849], [7.265, 8.005, 16.64], [5.752, 9.544, 20.31], [3.972, 0.894, 14.494], [1.285, 6.872, 15.7], [7.126, 3.695, 16.073], [8.671, 0.903, 18.705], [8.273, 4.109, 18.445], [2.154, 2.439, 16.791], [3.065, 9.681, 20.547], [2.247, 1.382, 10.862], [1.676, 3.68, 15.695], [4.18, 6.07, 18.123], [9.245, 2.419, 15.27], [3.109, 4.838, 13.826], [7.279, 6.192, 12.606], [10.566, 6.098, 16.74], [10.293, 0.107, 14.737], [5.654, 4.091, 18.293], [10.551, 8.174, 13.039], [1.173, 6.301, 13.978], [7.939, 4.254, 13.87], [5.715, 2.649, 14.275]]}, "run_times": ["melt and quench of 2 cells with the learned potential PET-MAD, 64 runs (164 atoms): 2,013 to 4,847 s each on 4 vCPUs (AMD EPYC, Intel Xeon).", "r²SCAN relaxation, 128 runs (164 atoms): 104 to 1,006 s each on 16 vCPUs (AMD EPYC, Intel Xeon).", "HSE06 single point, 4 runs (164 atoms): 482 to 941 s each on 16 vCPUs (AMD EPYC, Intel Xeon)."]}